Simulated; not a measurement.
{"formula": "AgPdAuO4", "space_group": "Imma", "property": "band gap", "method": {"name": "HSE06, without phonons or spin–orbit coupling, but for the values that name the coupling", "program": "dft", "known_error": "We have no test on such crystals, and in our tests on nine compounds of Pd, Pt or Ir without moments, none an oxide, fluoride or chloride, HSE06 missed the measured gap by 0.3 eV on average, either way."}, "notes": ["HSE06's band edges were sought on its k-mesh, at points where the ground state's bands lie at or near their edges, and where its own levels pointed to a narrower gap. So a place that symmetry doesn't fix is usually taken from those bands, and is only rough.", "The change that spin–orbit coupling makes to the gap is from HSE06 made self-consistent with it.", "Coordinates of k are in the reciprocal axes of the conventional cell."], "structure": {"cell": {"a": 5.939, "b": 6.083, "c": 10.34}, "sites": [["Ag", "4e", 0, 0.25, 0.6511], ["Pd", "4a", 0, 0, 0], ["Au", "4c", 0.25, 0.25, 0.25], ["O", "8h", 0, 0.0372, 0.1953], ["O", "8i", 0.2188, 0.25, 0.9858]], "relaxed_in": "r²SCAN", "starting_structure": "a calculated one from the Alexandria database"}, "values": {"band_gap_eV": 1.1, "gap_type": "indirect", "valence_top_at": "near k = (0.14, 0, 0)", "conduction_bottom_at": "near k = (0.4, 0.4, 0)", "least_direct_gap_eV": 1.29, "least_direct_gap_at": "near k = (0.14, 0, 0)", "band_gap_with_spin_orbit_eV": 1.15, "least_direct_gap_with_spin_orbit_eV": 1.33}, "ground_state": {"method": "r²SCAN", "program": "dft", "energy_above_hull_meV_per_atom": 100, "band_gap_eV": 0.19, "band_gap_with_spin_orbit_eV": 0.23, "magnetic_order": "none"}, "notes_on_the_results": {"notes": ["The coupling changes the ground state's gap by at most a third, and on average narrows its direct gaps by under a third of the least one, so the bands are taken not to be inverted by it."]}, "run_times": {"this_property": ["HSE06 single point with band energies (14 atoms, 75 k-points, bands at 9 k-points): 28 s on 16 vCPUs (AMD EPYC).", "HSE06+SOC single point with band energies (14 atoms, 75 k-points, bands at 2 k-points): 2.4 min on 32 vCPUs (AMD EPYC).", "Together these used 84 vCPU-minutes."]}}